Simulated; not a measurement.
{"property": "adsorption energy", "adsorbate": "WOCl4", "adsorbate_name": "tetrachlorooxotungsten", "adsorbate_formula": "Cl4OW", "surface": "bare α-Al₂O₃(0001)", "series": ["Adsorption of compounds of W on bare α-Al₂O₃(0001), changing the ligands", "Adsorption of WOCl4 on bare oxides, changing the oxide", "Adsorption of WOCl4 on α-Al₂O₃(0001), changing how the surface is ended"], "definition": "The energy of the slab with one adsorbate, less those of the relaxed clean slab and the free adsorbate, so that a negative one means binding. It has no zero-point, thermal or spin–orbit term.", "method": "Plane-wave PAW DFT, with a dipole correction and Gaussian smearing of 0.01 eV, extrapolated to none. r²SCAN+rVV10 relaxed the slabs at a cutoff of 570 eV with the Γ point. rev-vdW-DF2, RPBE-D3, HSE06-D3 and ωB97M-V are self-consistent single points on those structures, at 510 eV (570 for ωB97M-V). D3 is the dftd3 library's, with zero damping for RPBE and Becke–Johnson damping for HSE06. The free adsorbate is in a box, at Γ. The DFT code's cutoffs are the middle of a smooth edge, and its single points have its search for lower electronic states. The slab's runs have no spin, and that with the adsorbate was tested for a magnetic state.", "slab": "The slab was cut from the bulk crystal, with 4 Al–O₃–Al layers, of which the lowest is held. Its back is bare and relaxed. Its cell has 56 Al and 84 O, and one adsorbate on one side, which is 0.73 per nm².", "search": "The learned potential PET-MAD with D3 and another learned potential proposed poses from 208 starts and 48 further moves. DFT took a few steps in 10 trials, and went on to relax 3. The search was for the whole molecule, and didn't look for its reactions, whose products may lie much lower. Starts were put in contact, so a barrier may lie between the gas and a structure here.", "known_errors": "Against 25 measured energies of small molecules on bare MgO, TiO₂ and ZnO, r²SCAN+rVV10 passed our check. It missed them by 0.12 eV on average (20% of their mean), always binding too strongly, and changes between like cases by 0.08 eV (23%). The other methods' errors in the energies were 9% in rev-vdW-DF2, 17% in RPBE-D3, 24% in HSE06-D3 and 19% in ωB97M-V. None of those adsorbates had Cl or W, so this case counts as unchecked. In 76 adsorptions of molecules on silicon and, less often, its oxide and nitride, mostly weak ones, the mean differences from our values corrected to CCSD(T) were 8% (0.05 eV) for r²SCAN+rVV10, 10% for rev-vdW-DF2, 12% for ωB97M-V, 15% for RPBE-D3 and 17% for HSE06-D3. In 70 random cases, two searches that were at least as thorough as this one differed by over 0.05 eV in five (by up to 1.2 eV, or about 50%), and in a sixth only one of them found a minimum with the molecule whole. So a lower structure is missed in a few per cent or more. In 25 cases, 1.3 to 2 times the area moved the energy by 0.02 eV on average (1%), and 0.19 at most. In 27 cases on nine crystalline faces, a slab half as thick again moved it by 0.01 eV on average (1%) and 0.08 at most, but on rutile TiO₂(110) the thickness moved it by up to 0.3 eV (12%).", "doubts": ["Some of these results are doubtful; see the notes after them."], "adsorption_energy_eV": {"r²SCAN+rVV10": -2.98, "rev-vdW-DF2": -2.78, "RPBE-D3": -2.8, "HSE06-D3": -3.0, "ωB97M-V": -2.93}, "agreement": "The 5 functionals agree on the sign. They span 0.22 eV, or 7% of r²SCAN+rVV10's value.", "lower_product_from_another_start": {"about": "So in r²SCAN+rVV10 the whole adsorbate is at best metastable. The barrier to this wasn't calculated and may be high, and other products may lie lower.", "binding": "It is split into Cl2OW (bonded to the surface's Al and O) and 2 × Cl (bonded to the surface's Al). Within the adsorbate 2 W–Cl bonds opened. Within the slab 2 Al–O bonds opened and 1 Al–O bond formed.", "energy_from_the_same_zero_eV": {"r²SCAN+rVV10": -3.21, "rev-vdW-DF2": -2.99, "RPBE-D3": -3.37, "HSE06-D3": -3.44, "ωB97M-V": -3.27}}, "in_r²SCAN+rVV10": {"geometry": {"about": "A bond here is a distance within 0.4 Å of the sum of two covalent radii, or 0.3 Å with H.", "binding": "Its W is bonded to 1 O of the surface; 2 of its Cl are each bonded to 1 Al of the surface; its O is bonded to 1 Al of the surface. Within the slab 2 Al–O bonds opened.", "bonds_to_the_surface": {"adsorbate W (which had bonds to 4 Cl and 1 O) to surface O (which had bonds to 3 Al)": {"ang": [1.81], "bond_index_ICOBI": [1.23]}, "adsorbate Cl (which had bonds to 1 W) to surface Al (which had bonds to 3 O)": {"ang": [2.21, 2.44], "bond_index_ICOBI": [0.67, 0.46]}, "adsorbate O (which had bonds to 1 W) to surface Al (which had bonds to 3 O)": {"ang": [1.91], "bond_index_ICOBI": [0.41]}}, "height_of_its_lowest_O_over_the_outermost_Al_and_O_ang": 2.09, "its_most_changed_bonds_free_and_adsorbed_ang": {"W–Cl": [[2.286, 2.766], [2.286, 2.546], [2.286, 2.269], [2.286, 2.293]], "W–O": [[1.672, 1.74]]}, "largest_move_in_the_slab_but_for_H_ang": {"O": 1.0}, "shortest_distance_to_its_periodic_images_ang": 8.01}, "parts_of_the_energy_eV": {"straining_the_slab": 4.64, "straining_the_adsorbate": 3.16, "joining_the_two_in_those_shapes": -10.78}, "rVV10's_term_within_the_whole_eV": -0.48, "bader_charges_e": {"net_on_the_adsorbate's_atoms": -0.61, "at_its_closest_bonds_before_and_after": {"adsorbate W (which had bonds to 4 Cl and 1 O)": [2.61, 2.78], "surface O (which had bonds to 3 Al)": [-1.71, -1.19], "adsorbate O (which had bonds to 1 W)": [-0.73, -1.03], "adsorbate Cl (which had bonds to 1 W)": [-0.47, -0.77]}}, "dipole_of_the_free_adsorbate_debye": 0.61, "shift_of_the_vacuum_level_on_adsorption_eV": 0.37, "vibrations": {"about": "Harmonic and unscaled. The slab is fixed but for atoms bonded to the adsorbate (unless 6.5 or more times as heavy as their partner), so some modes are partly the slab's. The zero-point change is with all of it fixed. The adsorbed list has only modes with over 12% of their kinetic energy on the adsorbate, so it may lack the W–O and Al–Cl stretching against the surface, in which mostly the slab's lighter atom moves. Modes against the surface are rough, and those under 100 cm⁻¹ aren't listed.", "free_per_cm": [1059, 404, 388, 385, 325, 263, 263, 227, 160, 157, 157], "adsorbed_per_cm": [917, 500, 459, 391, 370, 355, 342, 329, 321, 305, 242, 198, 193, 164, 147, 131, 111, 108], "change_of_zero_point_energy_on_adsorption_eV": 0.03}, "structure": {"about": "In Å, from the slab's nearest atom, with z along the outward normal.", "cell_ang": [[12.576, 0.0, 0.0], [-6.288, 10.891, 0.0], [0.0, 0.0, 28.0]], "adsorbate": ["W 0.02 0.80 1.62", "O -0.34 2.46 1.21", "Cl -2.12 0.23 2.11", "Cl 2.53 1.25 1.60", "Cl 0.46 0.86 3.87", "Cl 0.60 -1.87 2.01"], "nearest_atoms_of_the_slab": ["O 0.00 0.00 0.00", "Al -0.66 3.12 -0.55", "Al 0.30 -1.84 -0.18", "Al 3.65 1.57 -0.54", "O 0.83 2.50 -1.15", "O -1.95 2.07 -1.02", "O 2.41 0.55 -1.17", "O -2.69 -0.51 -0.98", "O -0.96 4.75 -0.97", "O 1.73 -2.09 -1.04", "O 3.48 3.21 -1.01", "O -1.06 -2.55 -0.95", "Al -4.29 0.04 -0.80", "O 5.24 1.03 -0.96", "Al 1.21 1.17 -2.41", "Al -1.70 0.61 -1.97"]}}, "orbital_levels_from_the_vacuum_eV": {"about": "A thin slab's edges differ from a thick crystal's, and may be those of either face. An empty level within 1.2 eV of the vacuum is left out.", "r²SCAN+rVV10": {"clean_slab_over_the_whole_zone": {"highest_filled": -6.63, "lowest_empty": -1.29}, "free_adsorbate": {"highest_filled": -7.93, "lowest_empty": -5.57}, "with_the_adsorbate_on_the_mesh": {"highest_filled": -6.89, "lowest_empty": -5.21, "shares_of_those_on_the_adsorbate": [0.02, 0.86]}}, "HSE06": {"clean_slab_over_the_whole_zone": {"highest_filled": -7.37}, "free_adsorbate": {"highest_filled": -8.56, "lowest_empty": -5.33}, "with_the_adsorbate_on_the_mesh": {"highest_filled": -7.65, "lowest_empty": -4.92, "shares_of_those_on_the_adsorbate": [0.02, 0.86]}}}, "notes_on_the_results": {"doubts": ["It counts as whole, but has 1 W–Cl bond stretched by over 18%, and so has gone part of the way to a reaction."]}, "runs_below": "They are those on the slab with its adsorbate, and any that ran out of memory. The references' had like inputs, and are left out with their warnings. The first steps were stopped after six on purpose, which the DFT code can call a failure.", "run_times": ["relaxations with a learned potential, and not DFT (146 atoms): 32 s on one shared H100.", "search for poses with the learned potential PET-MAD-S 1.6.0 and D3 (146 atoms): 859 s on 16 vCPUs (Intel Xeon).", "r²SCAN+rVV10 first steps from several poses in the DFT code, 3 runs (146 atoms): 197 to 528 s each on 8 vCPUs (AMD EPYC, Intel Xeon).", "r²SCAN+rVV10 relaxation, 3 runs (146 atoms): 88 to 138 s each on 8 vCPUs (AMD EPYC).", "r²SCAN+rVV10 forces at displaced structures, for vibrations, in the DFT code (146 atoms): 3,411 s on 8 vCPUs (Intel Xeon).", "r²SCAN+rVV10 single point, 2 runs (146 atoms): 118 to 259 s each on 8 vCPUs (AMD EPYC).", "rev-vdW-DF2 and RPBE single points, 2 runs (146 atoms): 36 to 85 s each on 8 vCPUs (AMD EPYC, Intel Xeon).", "HSE06 single point, 2 runs (146 atoms): 556 to 565 s each on 8 vCPUs (Intel Xeon).", "ωB97M-V single point, 2 runs (146 atoms): 983 to 1,435 s each on 8 vCPUs (AMD EPYC, Intel Xeon)."]}